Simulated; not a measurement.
{"property": "capture of carriers at a defect's level", "host": "4H-SiC", "formula": "SiC", "space_group": "P6_3mc", "defect": "an interstitial Fe", "symbol": "Fe_i", "level": "(-1/-2)", "series": ["Capture at the levels of Fe_i in 4H-SiC", "Capture at the (-1/-2) level of Fe_i in 4H-SiC, alone and with a neighbouring defect", "Capture at the (-1/-2) level of interstitials in 4H-SiC", "Capture at the (-1/-2) level of interstitial Fe, in several hosts"], "method": "Every value is calculated by DFT, and not measured, in our plane-wave PAW DFT code. Each is under its method's name: the screened hybrid HSE06; DD-r²SCAN, which is r²SCAN with a share of 1/ε∞ = 0.151 of unscreened exact exchange; the middle-range hybrid HISS; or plain r²SCAN, whose gap is too narrow. The cell has 160 sites, on r²SCAN's lattice, with a shifted 2×2×2 k-mesh and smooth cutoffs centred on 390 eV (HSE06 and HISS) and 510 eV (DD-r²SCAN and r²SCAN). Each charge's start came from a search of many sites, shapes and spins in r²SCAN and HSE06. HSE06 relaxed those starts. To find two states that a downhill path joins, one charge's structure is then given the other charge and relaxed. Each method relaxed both states at those spins, and followed each along the line through the minima, with closed shells kept unpolarised. Lower electronic states were searched for at both minima's structures, and not at the other points. The points take a looser SCF tolerance than the default, which moved a test's energy by under 0.2 meV. Where the carrier leaves its orbital on the defect, the difference of the two curves is extended as a straight line. Levels have Kumagai and Oba's correction (Phys. Rev. B 89, 195205), and count from that method's own band edges. The ions beyond the cell are added, as a second vibration that a point charge displaces, to the relaxation energies, Huang–Rhys factors, light, barriers and cross-sections. Cross-sections follow Alkauskas, Yan and Van de Walle (Phys. Rev. B 90, 075202), on each method's anharmonic curves. All take HSE06's electron–phonon coupling with the bands within 26 meV of the edge, uncorrected for the cell's charge, and a point charge's Sommerfeld factor at HSE06's harmonic mean mass. That analysis is by our own code. There is no spin–orbit coupling, dispersion term, vibrational entropy or narrowing of the gap by vibrations.", "lab_check": {"result": "This kind missed most of the marks that were set before it was compared with measurements. Only its levels passed. The figures are HSE06's, mostly for Si, Ge and GaN, and no gate oxide or silicon nitride was checked.", "levels": "Passed in HSE06 and DD-r²SCAN, and missed in the other two. 55 of 57 were found, and missed by 0.13 eV on average (10% of the gap), and by up to 0.67. DD-r²SCAN's missed by 0.13, HISS's by 0.18 and r²SCAN's by 0.28. Differences within a host missed by 0.14 eV, which is 90% of their mean size, though those over 0.2 eV had the right sign in 93% of pairs. The only three in oxides (Ga₂O₃ and ZnO) were all about 0.4 eV too shallow (34 to 71% of their depth). HSE06's gaps of GaN and AlN are 8% too narrow, and the other hybrids' 5 to 16% too wide. Oxides' gaps may be further off.", "relaxation_energies": "Missed. 20 were too large by 0.17 eV on average (53% of the measured mean), as an offset and not a factor, and the other hybrids' were larger still. In GaN about 0.07 eV of that comes from how the measured ones are defined. Changes within a host were good to 28%, and those over 0.1 eV had the right sign in 96% of pairs. Ten phonon energies were 37% too low, largely as they leave out the ions beyond the cell.", "light": "Missed. All 16 energies were too low, by 0.45 eV on average (17%; DD-r²SCAN's missed by 12% and HISS's by 11%) and by up to 1.3 in ZnO, though changes over 0.2 eV within a host all had the right sign. Ten widths in GaN were within 11% on average, but their order was unreliable.", "cross_sections": "Missed badly. 30 of 44 got a value. The 16 that release under three times their relaxation energy were off by a median factor of 10, and by up to 10⁵. The other 14 were off by a median factor of about 6,000, and by up to 10¹⁰ or more, nearly all too low, as were all 7 at attractive centres.", "barriers": "Missed. The cross-sections' own had a value for only 11, which missed by 0.02 eV on average, or as much as their size. Of the 16 classical barriers on the curves, 8 were under 0.1 eV, and the rest were 0.12 to 2.3 eV. So a high barrier or a small cross-section here doesn't show that the real capture is slow."}, "known_error": "A random sample, of 69 levels of 25 defects, was repeated in HSE06 in a cell about twice as large, at one k-point. In gaps over 2 eV the levels moved by 0.3% of the gap on average, the relaxation energies by 1.5% of their mean and the barriers by 5% of theirs. In narrower gaps those were 1.3%, 7% and 27%, the last mostly in a few cases. Cross-sections typically moved under twofold, but at worst by over 10⁵ (in Ge). By the later, fuller set of those repeats, about one in nine distances between the minima, and one in seven Huang–Rhys factors, moved by 10% or more. Searching 26 crossings in all coordinates changed their barriers by about 20% of their mean, and lowered 5 by over 0.1 eV. In a small cell, VASP's HSE06 repeated 172 sums of the two relaxation energies to 0.3% of their mean in the wider gaps, and to 0.5% in the narrower. In one more it ended in another electronic state, and was 55% higher. A barrier that rests on an extended curve is rough. Searching 47 defects again, with three times the random moves, found a state that was over 0.1 eV lower at 5 of their 154 stable charges (3%), all in oxides.", "definitions": "Q is the mass-weighted distance along the straight line from the higher charge's minimum (x = 0) to the lower's (x = 1). A charge's relaxation energy is its energy at the other's structure above its own minimum. Its phonon energy is from the cell's curvature along Q about that minimum, and its Huang–Rhys factor counts the phonons in its relaxation. A barrier on the curves is the least classical energy at which the two states meet, with the carrier at its band's edge. Tunnelling or a crossing off the line can make a real activation energy far lower, and a repulsive centre's field adds to it. Marcus's is (released − λ)²/4λ, for the mean relaxation energy λ, where the two are within twofold. A capture is inverted if it releases more than the final charge's relaxation energy. Light's energies are vertical ones, between the level and that band's edge. They're given where they lie in the gap and both charges keep the carrier on the defect, and don't show that it glows. A width is at half height, for a Gaussian. It takes one vibration along the line for all those in the cell, and so is narrower than they would give wherever soft and stiff ones both take part. A cross-section is for direct capture by many phonons alone, into one final structure, and is the coefficient over √(3kT/m), with the density-of-states mass. It leaves out capture through excited or hydrogen-like states, other vibrations, Auger capture and light, so a real one can be far larger. The carrier is taken to be in its band, though many oxides trap holes by themselves. A host's atom between the sites, with an empty site beside it, has sometimes just swung aside by about 1 Å, with its bonds whole. A small v is a vacancy.", "band_gap_eV": {"HSE06": 3.14, "DD-r²SCAN": 3.5, "HISS": 3.68, "r²SCAN": 2.61}, "level_above_valence_band_eV": {"HSE06": 2.94, "DD-r²SCAN": 3.09, "HISS": 3.51, "r²SCAN": 2.3}, "distance_between_the_minima_u½Å": {"HSE06": 0.76, "DD-r²SCAN": 0.77, "HISS": 0.8, "r²SCAN": 0.71}, "longest_move_of_an_atom_Å": {"HSE06": 0.06, "DD-r²SCAN": 0.06, "HISS": 0.06, "r²SCAN": 0.06}, "part_of_each_relaxation_energy_from_ions_beyond_the_cell_eV": 0.09, "states": [{"charge": -1, "net_spin_μB": 1, "structure_in_HSE06": "One Fe lies between the sites, with 4 C at 2.00 to 2.02 Å and 6 Si at 2.20 to 2.26 Å.", "relaxation_energy_eV": {"HSE06": 0.34, "DD-r²SCAN": 0.35, "HISS": 0.38, "r²SCAN": 0.3}, "phonon_energy_meV": {"HSE06": 59, "DD-r²SCAN": 60, "HISS": 61, "r²SCAN": 58}, "Huang_Rhys_factor": {"HSE06": 5.0, "DD-r²SCAN": 5.1, "HISS": 5.6, "r²SCAN": 4.4}}, {"charge": -2, "net_spin_μB": 0, "structure_in_HSE06": "One Fe lies between the sites, with 4 C at 2.01 to 2.03 Å and 6 Si at 2.20 Å.", "relaxation_energy_eV": {"HSE06": 0.32, "DD-r²SCAN": 0.33, "HISS": 0.35, "r²SCAN": 0.28}, "phonon_energy_meV": {"HSE06": 59, "DD-r²SCAN": 59, "HISS": 60, "r²SCAN": 58}, "Huang_Rhys_factor": {"HSE06": 4.6, "DD-r²SCAN": 4.8, "HISS": 5.2, "r²SCAN": 4.1}}], "electron_capture": {"reaction": "Fe_i(-1) + e⁻ → Fe_i(-2)", "centre": "repulsive", "energy_released_eV": {"HSE06": 0.2, "DD-r²SCAN": 0.41, "HISS": 0.17, "r²SCAN": 0.3}, "barrier_on_the_curves_eV": {"HSE06": 0.01, "DD-r²SCAN": 0.01, "HISS": 0.03, "r²SCAN": 0.0}, "Marcus's_barrier_eV": {"HSE06": 0.01, "DD-r²SCAN": 0.0, "HISS": 0.03, "r²SCAN": 0.0}, "emitted_light_eV": {"DD-r²SCAN": 0.08}, "absorbed_light_that_frees_the_carrier_eV": {"HSE06": 0.54, "DD-r²SCAN": 0.76, "HISS": 0.55, "r²SCAN": 0.61}, "no_cross_section": "No usable electron–phonon coupling was obtained."}, "hole_capture": {"reaction": "Fe_i(-2) + h⁺ → Fe_i(-1)", "centre": "attractive", "energy_released_eV": {"HSE06": 2.94, "DD-r²SCAN": 3.09, "HISS": 3.51, "r²SCAN": 2.3}, "barrier_rests_on_an_extended_curve_in": "HSE06, DD-r²SCAN, HISS and r²SCAN", "barrier_on_the_curves_eV": {"HSE06": "over 2.5", "DD-r²SCAN": "over 2.5", "HISS": "over 2.5", "r²SCAN": "over 2.5"}, "Marcus's_barrier_eV": {"HSE06": "over 2.5", "DD-r²SCAN": "over 2.5", "HISS": "over 2.5", "r²SCAN": "over 2.5"}, "emitted_light_eV": {"HSE06": 2.61, "DD-r²SCAN": 2.74, "HISS": 3.13, "r²SCAN": 2.0}, "its_width_at_0_K_eV": {"HSE06": 0.38, "DD-r²SCAN": 0.39, "HISS": 0.41, "r²SCAN": 0.37}, "absorbed_light_that_frees_the_carrier_eV": {"DD-r²SCAN": 3.42, "r²SCAN": 2.59}, "doubts_on_the_cross_section": "In HSE06 the capture releases over three times its relaxation energy, where one vibration gives far too little, and other routes usually take over. An attractive centre often captures much faster through its hydrogen-like states.", "direct_multiphonon_cross_section_at_300_K_cm²": {"HSE06": "under 1e-24", "DD-r²SCAN": "under 1e-24", "HISS": "under 1e-24", "r²SCAN": "under 1e-24"}, "in_HSE06": {"coupling_eV_per_u½Å": 0.0098, "coupling_taken_at": "Fe_i(-1)", "Sommerfeld_factor_at_300_K": 27.0}}, "agreement_between_methods": {"the_level_lies": {"in the gap's upper half": "HSE06, DD-r²SCAN, HISS and r²SCAN"}, "the_lower_barrier_on_the_curves_is": {"the electron's": "HSE06, DD-r²SCAN, HISS and r²SCAN"}, "the_electron's_capture_is": {"not inverted": "HSE06 and HISS", "inverted": "DD-r²SCAN and r²SCAN"}, "the_hole's_capture_is": {"inverted": "HSE06, DD-r²SCAN, HISS and r²SCAN"}, "range_of_λ_among_the_hybrids_as_percent_of_its_mean": 12}, "atoms_in_HSE06": {"orbital_that_takes_the_carrier": "By Löwdin's projections at x = 0.5 and one k-point, which can make like atoms differ, it has 58% on Fe1 (mostly d), and 3% on the half of the atoms that is furthest from the defect.", "bonds_and_near_distances_that_change_most_Å_from_-1_to_-2": ["Si3–C2 2.011 → 1.941", "Si4–Fe1 2.259 → 2.196", "Si2–C1 2.004 → 1.942", "Si6–Fe1 2.263 → 2.203", "Si1–C3 2.004 → 1.945", "Si5–Fe1 2.263 → 2.204"], "columns": "atom | place at x = 0, in Å from the defect's middle | move to x = 1, in Å | moments at x = 0 and 1, in μB | Bader charges likewise", "nearest_atoms": ["Fe1 | 0.00 0.00 0.00 | 0.00 -0.02 0.00 | 0.95 0.00 | -0.34 -0.67", "C1 | 1.61 -0.99 0.64 | 0.03 0.03 0.03 | 0.03 0.00 | -2.79 -2.84", "C2 | 0.00 -0.06 -2.00 | 0.00 0.05 -0.03 | 0.03 0.00 | -2.78 -2.83", "C3 | -1.61 -0.99 0.64 | -0.03 0.03 0.03 | 0.03 0.00 | -2.79 -2.84", "C4 | 0.00 1.91 0.68 | 0.00 -0.02 -0.01 | -0.01 0.00 | -2.85 -2.85", "Si1 | -1.55 0.91 1.27 | -0.01 -0.02 0.00 | 0.00 0.00 | 2.76 2.76", "Si2 | 1.55 0.91 1.27 | 0.01 -0.03 0.00 | 0.00 0.00 | 2.76 2.76", "Si3 | 0.00 1.81 -1.26 | 0.00 -0.03 -0.02 | 0.00 0.00 | 2.76 2.77", "Si4 | 0.00 -1.84 1.30 | 0.00 0.03 -0.04 | 0.00 0.00 | 2.79 2.76", "Si5 | 1.60 -0.92 -1.31 | -0.04 0.01 0.03 | 0.00 0.00 | 2.80 2.76", "Si6 | -1.60 -0.92 -1.31 | 0.04 0.01 0.03 | 0.00 0.00 | 2.80 2.76"]}, "curves_in_HSE06": {"columns": "x | Q in u½Å | the cell's energy in eV above its own minimum, of Fe_i(-1) | of Fe_i(-2). Brackets mark a point that the curve leaves out, as one charge's electrons are changing their state there or before it, and a dash one that wasn't obtained.", "points": ["-3.41 | -2.58 | 2.592 | 3.915", "-2.47 | -1.88 | 1.392 | 2.503", "-1.60 | -1.21 | 0.592 | 1.442", "-0.76 | -0.57 | 0.136 | 0.681", "0.00 | 0.00 | 0.000 | 0.228", "0.25 | 0.19 | 0.015 | 0.130", "0.50 | 0.38 | 0.062 | 0.058", "0.75 | 0.57 | 0.140 | 0.015", "1.00 | 0.76 | 0.250 | 0.000", "1.77 | 1.35 | (0.567) | 0.148", "2.54 | 1.93 | – | 0.616", "3.29 | 2.50 | – | 1.418", "4.05 | 3.07 | – | 2.621"]}, "host_crystal": {"primitive_cell_Å": ["3.0779 0.0000 0.0000", "-1.5390 2.6655 0.0000", "0.0000 0.0000 10.0772"], "supercell_matrix": [[0, 4, 0], [2, -1, -1], [-5, -2, 0]], "nearest_image_Å": 12.3, "means_over_directions_in_r²SCAN": {"optical_permittivity": 6.64, "static_permittivity": 10.0, "mean_longitudinal_optical_phonon_meV": 121}, "masses_of_one_band_and_valley_in_HSE06": {"electron": {"density_of_states": 0.35, "harmonic_mean": 0.34}, "hole": {"density_of_states": 1.6, "harmonic_mean": 0.68}}}, "run_times": ["HSE06 relaxation and search for lower electronic states in our DFT code, 3 runs (161 atoms): 25 to 34 s each on one H100.", "HSE06 in our DFT code: both charges' relaxations, the points of both curves, and the searches for lower electronic states (161 atoms): 218 s on one H100.", "HSE06 relaxation of the perfect supercell, and band edges in the primitive cell, in our DFT code (160 atoms): 12 s on one H200.", "HSE06 electron–phonon couplings with the band edges in our DFT code (161 atoms): 98 s on one H100.", "DD-r²SCAN in our DFT code: both charges' relaxations, the points of both curves, and the searches for lower electronic states (161 atoms): 355 s on one H100.", "DD-r²SCAN relaxation of the perfect supercell, and band edges in the primitive cell, in our DFT code (160 atoms): 15 s on one H200.", "HISS in our DFT code: both charges' relaxations, the points of both curves, and the searches for lower electronic states (161 atoms): 306 s on one H100.", "HISS relaxation of the perfect supercell, and band edges in the primitive cell, in our DFT code (160 atoms): 33 s on one H200.", "r²SCAN in our DFT code: both charges' relaxations, the points of both curves, and the searches for lower electronic states (161 atoms): 1,573 s on 32 vCPUs (AMD EPYC 9755).", "r²SCAN relaxation of the perfect supercell, and band edges in the primitive cell, in our DFT code (160 atoms): 17 s on 32 vCPUs (AMD EPYC)."]}